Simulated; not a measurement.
{"material": "amorphous Ta₀.₉Hf₀.₁O₂.₄₅ on monolayer MoS₂", "family": "amorphous insulators on monolayer channels", "design": {"channel": "MoS2", "host": "Ta", "guest": "Hf", "share": 0.1, "nitrogen": 0}, "what": "one periodic stack of amorphous Ta₀.₉Hf₀.₁O₂.₄₅ and monolayer MoS₂, with two interfaces", "formula": "Hf3Mo12Ta28H8O80S24", "method": "A stack is periodic, with one perfect trigonal prismatic sheet of 12 formula units between the two faces of a film of the insulator. The film was melted and quenched alone by the learned potential PET-MAD, with every mass set to 25 u, and four hydrogens on each face, which extra anions balance (two H₂O in an oxide). Restraints kept it within 21 Å, the anions apart, and each hydrogen on an anion near its face. That potential, with D3's dispersion, laid the sheet on the film and set the stack's height. Then r²SCAN+rVV10 relaxed its atoms for up to about eight steps at Γ, and r²SCAN at one other k-point lined up the sheet and the film's middle by the potentials at their atoms. The insulator's edges are medians over 6 cells of the glass alone, which PET-MAD quenched and r²SCAN relaxed. They are from PBE0 with 1/ε∞ of exact exchange, in one snapshot of PET-MAD's zero-point and 300 K vibrations. The sheet is cut from the 2H crystal, as r²SCAN+rVV10 relaxes that. Its edges are the free sheet's in HSE06, each moved as spin–orbit coupling moves r²SCAN's. The code is our DFT code, but for the crystal, the spin–orbit shifts and the glass's ε∞, which are VASP's.", "check_against_measurements": {"summary": "This method failed its check, against 20 barriers for holes by photoemission on MoS₂ and WS₂ of one or more layers. A change of insulator was 1.31 eV off (root mean square), where 0.5 was allowed and predicting no change gives 1.28. The values were 1.0 eV off, and the worst, one each of TiO₂ and ZnO, 2.5 eV. Three changes of channel on silica were 0.95 eV off, against 0.57. Six conduction edges by internal photoemission were from 0.4 eV too low to 1.4 eV too high. These figures are from before hydrogen was tethered to the anions in the melt. The channel's gap, which the barrier for electrons subtracts, is unchecked, as are the density, the permittivity and the bonds.", "properties": {}}, "caveats": ["The barriers rest on the dipoles of the film's faces, which the potential and the assumed amount of hydrogen set, and the standard errors leave that out. The potential feels no long-range field, and nothing keeps a film unpolarised. So a stack's barriers are for the film's middle, between faces whose own can differ by 2 eV. An insulator that is grown on a sheet may meet it quite differently, and its screening of the sheet's gap isn't included.", "A stack has a gap if r²SCAN gives it over 0.3 eV at its one k-point. The others are averaged in, and the mean is unsound if they are the majority.", "By our own rule, a cell is partly crystallised if its cations' strongest Bragg peak is over half a perfect crystal's. Glassy ones have 0.15 to 0.4 of it, and some lie between.", "The hybrid's gaps of these glasses can miss those of real films by about 2 eV either way. Silica's is 9.9 eV against a measured 8.9 (Afanas'ev and Stesmans, 2000).", "The quick quench leaves defects in some films, such as molecules of water, or silicon with under four anions."], "this_stack": {"electron_barrier_ev": 0.844, "hole_barrier_ev": 2.695, "r2scan_gap_at_one_k_point_ev": 2.116}, "mean_of_all_stacks": {"electron_barrier_ev": 1.193, "hole_barrier_ev": 2.344, "percent_with_a_gap": 100.0}, "partly_crystallised": false, "strongest_bragg_peak_of_the_cations": 0.359, "closest_pair_across_without_hydrogen": {"atoms": "S–O", "angstrom": 2.76}, "hydrogens_on_no_anion": 0, "oxygens_with_two_or_more_hydrogens": 2, "quench_ps": 13.8, "structure_from_learned_potential": {"lattice_angstrom": [[11.0, 0.0, 0.0], [-5.5, 9.526, 0.0], [0.0, 0.0, 24.879]], "sites_fractional": [["Mo", 0.1875, 0.6799, 0.0636], ["S", 0.8548, 0.3483, 0.0022], ["S", 0.8543, 0.3472, 0.1266], ["Mo", 0.3541, 0.014, 0.0631], ["S", 0.0209, 0.6797, 0.0012], ["S", 0.0215, 0.681, 0.1262], ["Mo", 0.1875, 0.1795, 0.0635], ["S", 0.8544, 0.8466, 0.001], ["S", 0.8546, 0.8461, 0.126], ["Mo", 0.3543, 0.5125, 0.0636], ["S", 0.0208, 0.18, 0.0014], ["S", 0.0213, 0.1797, 0.1263], ["Mo", 0.5209, 0.846, 0.0639], ["S", 0.1877, 0.5131, 0.0013], ["S", 0.1881, 0.5138, 0.1262], ["Mo", 0.5213, 0.347, 0.063], ["S", 0.1868, 0.0132, 0.0008], ["S", 0.1876, 0.0136, 0.1258], ["Mo", 0.6881, 0.6792, 0.0635], ["S", 0.3542, 0.3462, 0.0009], ["S", 0.3544, 0.3461, 0.1258], ["Mo", 0.8544, 0.0128, 0.0638], ["S", 0.5211, 0.6797, 0.0013], ["S", 0.5212, 0.6794, 0.1261], ["Mo", 0.6873, 0.1804, 0.0641], ["S", 0.3549, 0.8466, 0.001], ["S", 0.3547, 0.8477, 0.1254], ["Mo", 0.8546, 0.5141, 0.0641], ["S", 0.5219, 0.1804, 0.0007], ["S", 0.52, 0.1819, 0.1254], ["Mo", 0.0213, 0.8465, 0.0635], ["S", 0.6892, 0.5134, 0.001], ["S", 0.6869, 0.5128, 0.1261], ["Mo", 0.0211, 0.3466, 0.064], ["S", 0.6865, 0.0126, 0.0027], ["S", 0.688, 0.0132, 0.1264], ["O", 0.3088, 0.6405, 0.3976], ["Ta", 0.5679, 0.113, 0.3], ["Ta", 0.1973, 0.8164, 0.746], ["O", 0.9342, 0.3368, 0.3511], ["O", 0.6618, 0.6347, 0.8761], ["O", 0.9124, 0.056, 0.3052], ["O", 0.3137, 0.7822, 0.5862], ["O", 0.0044, 0.2353, 0.8203], ["Ta", 0.8623, 0.828, 0.7556], ["O", 0.603, 0.8967, 0.4162], ["O", 0.532, 0.303, 0.518], ["O", 0.1298, 0.345, 0.2834], ["O", 0.4157, 0.2508, 0.6792], ["Ta", 0.2094, 0.8807, 0.6012], ["O", 0.3909, 0.6467, 0.8746], ["O", 0.1317, 0.1143, 0.4806], ["Ta", 0.4445, 0.3297, 0.76], ["O", 0.9233, 0.6752, 0.8657], ["O", 0.2688, 0.8904, 0.3968], ["O", 0.2575, 0.8575, 0.2451], ["O", 0.7532, 0.1888, 0.7976], ["O", 0.0887, 0.9679, 0.5997], ["Ta", 0.4978, 0.1239, 0.6876], ["O", 0.1497, 0.2091, 0.6725], ["O", 0.8287, 0.3919, 0.5138], ["Ta", 0.0801, 0.245, 0.7543], ["O", 0.2717, 0.7013, 0.7159], ["O", 0.4029, 0.1172, 0.3219], ["Ta", 0.7889, 0.3067, 0.7384], ["O", 0.4416, 0.509, 0.3839], ["O", 0.8505, 0.0243, 0.6297], ["O", 0.1185, 0.6696, 0.4621], ["O", 0.4876, 0.4863, 0.5936], ["Ta", 0.8326, 0.4386, 0.356], ["O", 0.2681, 0.4724, 0.6588], ["Ta", 0.865, 0.2916, 0.8597], ["Ta", 0.4096, 0.8325, 0.3951], ["Ta", 0.2995, 0.476, 0.4365], ["O", 0.695, 0.0707, 0.3335], ["O", 0.4995, 0.723, 0.6576], ["Hf", 0.052, 0.7411, 0.3996], ["Ta", 0.3082, 0.1739, 0.5105], ["O", 0.0705, 0.9334, 0.3829], ["O", 0.7002, 0.304, 0.2997], ["O", 0.0457, 0.8367, 0.7714], ["O", 0.6364, 0.0876, 0.4963], ["O", 0.2849, 0.002, 0.5319], ["O", 0.4922, 0.6993, 0.778], ["Hf", 0.9512, 0.9592, 0.4526], ["O", 0.7559, 0.3845, 0.8734], ["Ta", 0.2224, 0.5603, 0.8379], ["O", 0.3515, 0.993, 0.7417], ["O", 0.2001, 0.7105, 0.8122], ["Ta", 0.6195, 0.9005, 0.5066], ["O", 0.7509, 0.599, 0.5479], ["O", 0.9554, 0.302, 0.72], ["O", 0.5387, 0.0564, 0.2283], ["O", 0.9824, 0.048, 0.7393], ["Ta", 0.0049, 0.017, 0.6543], ["Ta", 0.2447, 0.6974, 0.5187], ["O", 0.7767, 0.871, 0.8152], ["Ta", 0.569, 0.5356, 0.5216], ["O", 0.4452, 0.8984, 0.3257], ["O", 0.3855, 0.0306, 0.6288], ["O", 0.2545, 0.2378, 0.7771], ["O", 0.3776, 0.3962, 0.4851], ["Ta", 0.5955, 0.7497, 0.8455], ["O", 0.536, 0.4122, 0.8228], ["O", 0.6493, 0.5581, 0.4492], ["O", 0.8046, 0.9456, 0.503], ["Ta", 0.2646, 0.0823, 0.3739], ["O", 0.2768, 0.2404, 0.5774], ["O", 0.1357, 0.3397, 0.4111], ["O", 0.4062, 0.8337, 0.4814], ["Ta", 0.6634, 0.2643, 0.4824], ["O", 0.686, 0.2912, 0.409], ["O", 0.0503, 0.4619, 0.8744], ["Hf", 0.9086, 0.6062, 0.5065], ["Ta", 0.6534, 0.9079, 0.6568], ["O", 0.6121, 0.8948, 0.8895], ["O", 0.4577, 0.4755, 0.716], ["O", 0.7096, 0.528, 0.3404], ["O", 0.8465, 0.4687, 0.7759], ["O", 0.6353, 0.7591, 0.3251], ["O", 0.7934, 0.8111, 0.4002], ["O", 0.6091, 0.9153, 0.58], ["Ta", 0.3428, 0.3562, 0.6391], ["O", 0.8148, 0.1627, 0.9092], ["Ta", 0.748, 0.5377, 0.8386], ["O", 0.689, 0.2674, 0.6702], ["Ta", 0.3779, 0.6143, 0.713], ["Ta", 0.7577, 0.9435, 0.3519], ["O", 0.2222, 0.4675, 0.7721], ["O", 0.1945, 0.1937, 0.3494], ["O", 0.5856, 0.0071, 0.6937], ["Ta", 0.6407, 0.6216, 0.378], ["O", 0.7544, 0.6362, 0.7719], ["O", 0.9085, 0.0815, 0.4028], ["O", 0.7235, 0.8538, 0.7137], ["O", 0.1473, 0.8144, 0.6716], ["O", 0.991, 0.6148, 0.3344], ["O", 0.2476, 0.534, 0.5052], ["O", 0.5478, 0.6934, 0.5088], ["O", 0.5621, 0.2425, 0.7557], ["O", 0.242, 0.3797, 0.8784], ["O", 0.3707, 0.1653, 0.4343], ["O", 0.8803, 0.5451, 0.424], ["O", 0.9671, 0.7889, 0.4688], ["O", 0.0752, 0.7029, 0.5578], ["Ta", 0.0313, 0.2328, 0.3437], ["O", 0.9226, 0.8342, 0.6809], ["H", 0.2897, 0.8288, 0.2763], ["H", 0.1831, 0.7726, 0.2296], ["H", 0.2057, 0.3407, 0.2662], ["H", 0.4454, 0.9769, 0.2199], ["H", 0.6931, 0.9901, 0.894], ["H", 0.3315, 0.3842, 0.8742], ["H", 0.0165, 0.6943, 0.8566], ["H", 0.1686, 0.2873, 0.8672]]}, "structure_after_r2scan": {"lattice_angstrom": [[11.0, 0.0, 0.0], [-5.5, 9.526, 0.0], [0.0, 0.0, 24.879]], "sites_fractional": [["Mo", 0.2201, 0.6954, 0.0653], ["S", 0.8867, 0.3628, 0.0029], ["S", 0.8868, 0.3625, 0.1282], ["Mo", 0.3874, 0.0294, 0.0649], ["S", 0.0538, 0.6958, 0.0024], ["S", 0.0534, 0.6958, 0.1281], ["Mo", 0.2199, 0.1956, 0.0647], ["S", 0.8866, 0.8629, 0.0026], ["S", 0.8868, 0.8616, 0.1283], ["Mo", 0.3866, 0.5289, 0.0649], ["S", 0.0517, 0.1948, 0.0024], ["S", 0.0545, 0.1962, 0.1281], ["Mo", 0.5528, 0.8611, 0.0664], ["S", 0.2195, 0.529, 0.0024], ["S", 0.2204, 0.5287, 0.1281], ["Mo", 0.5539, 0.3626, 0.0641], ["S", 0.2202, 0.0287, 0.0022], ["S", 0.2208, 0.03, 0.1277], ["Mo", 0.7201, 0.6956, 0.0653], ["S", 0.3865, 0.3626, 0.0017], ["S", 0.3872, 0.362, 0.1272], ["Mo", 0.8866, 0.0285, 0.0661], ["S", 0.5535, 0.6963, 0.0027], ["S", 0.553, 0.6938, 0.1285], ["Mo", 0.7202, 0.1954, 0.0654], ["S", 0.3875, 0.8617, 0.0027], ["S", 0.386, 0.8622, 0.128], ["Mo", 0.8868, 0.5292, 0.0653], ["S", 0.5545, 0.1951, 0.0017], ["S", 0.5538, 0.1978, 0.127], ["Mo", 0.0536, 0.8626, 0.0652], ["S", 0.7213, 0.5302, 0.002], ["S", 0.7193, 0.5282, 0.1276], ["Mo", 0.0534, 0.3623, 0.0653], ["S", 0.7183, 0.0257, 0.0046], ["S", 0.7199, 0.029, 0.1291], ["O", 0.3013, 0.6362, 0.3975], ["Ta", 0.5596, 0.1127, 0.3038], ["Ta", 0.1809, 0.8117, 0.7463], ["O", 0.9366, 0.327, 0.3483], ["O", 0.6453, 0.6346, 0.8749], ["O", 0.9136, 0.0453, 0.3048], ["O", 0.2998, 0.7761, 0.5879], ["O", 0.9877, 0.2303, 0.8182], ["Ta", 0.8482, 0.8266, 0.7549], ["O", 0.5995, 0.8902, 0.4157], ["O", 0.5228, 0.3022, 0.5265], ["O", 0.1321, 0.323, 0.2811], ["O", 0.4014, 0.2481, 0.6778], ["Ta", 0.1882, 0.8682, 0.6012], ["O", 0.378, 0.6438, 0.875], ["O", 0.1621, 0.1004, 0.4615], ["Ta", 0.4285, 0.3258, 0.7585], ["O", 0.9086, 0.6759, 0.8637], ["O", 0.2667, 0.889, 0.4041], ["O", 0.2415, 0.8692, 0.2481], ["O", 0.738, 0.1884, 0.7966], ["O", 0.0684, 0.9571, 0.5973], ["Ta", 0.481, 0.1181, 0.6871], ["O", 0.1356, 0.205, 0.6706], ["O", 0.7921, 0.3775, 0.5074], ["Ta", 0.0654, 0.242, 0.7531], ["O", 0.2491, 0.6921, 0.7139], ["O", 0.4049, 0.1189, 0.3363], ["Ta", 0.7738, 0.3039, 0.7365], ["O", 0.4427, 0.51, 0.3864], ["O", 0.8377, 0.0218, 0.6289], ["O", 0.1119, 0.661, 0.4635], ["O", 0.4723, 0.4813, 0.5923], ["Ta", 0.8365, 0.43, 0.3529], ["O", 0.2515, 0.4686, 0.6562], ["Ta", 0.8507, 0.2938, 0.8582], ["Ta", 0.4054, 0.8282, 0.397], ["Ta", 0.2961, 0.4736, 0.4372], ["O", 0.6888, 0.0579, 0.3286], ["O", 0.484, 0.7195, 0.657], ["Hf", 0.0503, 0.7315, 0.3984], ["Ta", 0.3172, 0.1746, 0.5136], ["O", 0.0665, 0.9213, 0.3803], ["O", 0.7003, 0.3011, 0.2978], ["O", 0.0313, 0.8354, 0.7707], ["O", 0.6263, 0.0799, 0.4921], ["O", 0.2761, 0.9966, 0.5347], ["O", 0.4718, 0.6955, 0.7772], ["Hf", 0.951, 0.9509, 0.45], ["O", 0.7426, 0.3872, 0.8719], ["Ta", 0.2123, 0.5575, 0.8367], ["O", 0.3357, 0.9876, 0.7415], ["O", 0.191, 0.7087, 0.8114], ["Ta", 0.6203, 0.8973, 0.5038], ["O", 0.746, 0.5962, 0.5494], ["O", 0.9398, 0.2966, 0.7185], ["O", 0.5077, 0.0607, 0.2333], ["O", 0.9705, 0.0443, 0.7373], ["Ta", 0.9903, 0.0113, 0.6528], ["Ta", 0.2377, 0.6899, 0.5201], ["O", 0.7603, 0.87, 0.8135], ["Ta", 0.5653, 0.5276, 0.5222], ["O", 0.435, 0.8936, 0.328], ["O", 0.3626, 0.0212, 0.6304], ["O", 0.2396, 0.2336, 0.7762], ["O", 0.373, 0.3885, 0.4837], ["Ta", 0.5794, 0.751, 0.8448], ["O", 0.5217, 0.4116, 0.8203], ["O", 0.6502, 0.5389, 0.4502], ["O", 0.8082, 0.9478, 0.5014], ["Ta", 0.2618, 0.0782, 0.3882], ["O", 0.2569, 0.2341, 0.5748], ["O", 0.1335, 0.3375, 0.4111], ["O", 0.4018, 0.8234, 0.4831], ["Ta", 0.629, 0.2445, 0.4744], ["O", 0.6875, 0.2807, 0.4033], ["O", 0.0385, 0.4614, 0.8716], ["Hf", 0.8934, 0.5912, 0.5036], ["Ta", 0.6389, 0.9033, 0.6552], ["O", 0.5951, 0.8969, 0.8871], ["O", 0.4378, 0.4704, 0.7136], ["O", 0.7117, 0.5244, 0.3409], ["O", 0.8317, 0.466, 0.7735], ["O", 0.6383, 0.7514, 0.3249], ["O", 0.7881, 0.8051, 0.4024], ["O", 0.6009, 0.9051, 0.5771], ["Ta", 0.3262, 0.3526, 0.6379], ["O", 0.7974, 0.1652, 0.9074], ["Ta", 0.7321, 0.5393, 0.8383], ["O", 0.671, 0.2637, 0.6691], ["Ta", 0.3595, 0.6101, 0.7117], ["Ta", 0.755, 0.9369, 0.3502], ["O", 0.2062, 0.4627, 0.7702], ["O", 0.1974, 0.1866, 0.3556], ["O", 0.5724, 0.0048, 0.6915], ["Ta", 0.6418, 0.6142, 0.3794], ["O", 0.7405, 0.6345, 0.7705], ["O", 0.9083, 0.0752, 0.4014], ["O", 0.708, 0.8515, 0.7129], ["O", 0.1268, 0.8077, 0.6718], ["O", 0.9943, 0.6081, 0.3323], ["O", 0.2443, 0.5281, 0.5068], ["O", 0.5517, 0.689, 0.5044], ["O", 0.5452, 0.2368, 0.7548], ["O", 0.2316, 0.3773, 0.8762], ["O", 0.4154, 0.1644, 0.4435], ["O", 0.8825, 0.5355, 0.4211], ["O", 0.9589, 0.7778, 0.467], ["O", 0.061, 0.692, 0.5574], ["Ta", 0.0348, 0.2226, 0.3428], ["O", 0.9036, 0.8283, 0.6799], ["H", 0.2748, 0.8245, 0.2729], ["H", 0.1647, 0.7945, 0.2285], ["H", 0.1933, 0.3124, 0.2564], ["H", 0.4077, 0.9894, 0.2258], ["H", 0.6719, 0.9942, 0.8933], ["H", 0.3235, 0.386, 0.8787], ["H", 0.0037, 0.6943, 0.8654], ["H", 0.1627, 0.2805, 0.8686]]}, "definitions": "The barrier for holes is the channel's valence edge less the insulator's, and that for electrons is the insulator's conduction edge less the channel's. By our own rule, the glass's valence edge passes over one filled level for every 20 anions, which in oxides usually puts it 0.2 to 0.7 eV under the highest, and with nitrogen can put it further. Its conduction edge passes over up to as many empty levels that are spread over fewer than ten atoms.", "run_times": ["r²SCAN and HSE06 on the channel in our DFT code, 2 runs (3 to 12 atoms): 8 to 30 s each on 16 vCPUs (AMD EPYC, Intel Xeon).", "melt, quench and vibrations of the glass with PET-MAD, 6 runs (100 atoms): 1,590 to 1,985 s each on 4 vCPUs (AMD EPYC).", "r²SCAN relaxation of the glass in our DFT code, 6 runs (100 atoms): 165 to 435 s each on 16 vCPUs (AMD EPYC, Intel Xeon).", "levels of the glass in our DFT code, once with HSE06 and twice with dielectric-dependent PBE0, 6 runs (100 atoms): 236 to 501 s each on 16 vCPUs (AMD EPYC).", "melt and quench of the film with PET-MAD, 16 runs (119 atoms): 1,357 to 2,271 s each on 4 vCPUs (AMD EPYC, Intel Xeon).", "relaxation of the sheet on the film with PET-MAD and D3, 16 runs (155 atoms): 177 to 1,495 s each on 4 vCPUs (AMD EPYC, Intel Xeon).", "r²SCAN+rVV10 relaxation of the stack in our DFT code, 16 runs (155 atoms): 76 to 214 s each on 16 vCPUs (AMD EPYC, Intel Xeon)."]}